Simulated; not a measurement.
{"defect": "a dangling bond on Si, backed by two Ge and one O", "passivant": "SH", "place": "0.4 Å into the Si₀.₇₅Ge₀.₂₅ from interface 4, the lower (001) face of Si₀.₇₅Ge₀.₂₅ under SiO₂", "stack": "HfO₂/SiO₂ on Si₀.₇₅Ge₀.₂₅(001)", "series": ["one dangling bond's passivants (at H114, a dangling bond on Si, backed by two Ge and one O) in a stack of HfO₂/SiO₂ on Si₀.₇₅Ge₀.₂₅(001), by the passivant", "SH on the dangling bonds in a stack of HfO₂/SiO₂ on Si₀.₇₅Ge₀.₂₅(001)", "SH, at the dangling bond that H114 leaves in a stack of HfO₂/SiO₂ on Si(001), and in stacks of the same bonding, by the channel's share of Ge"], "model": "The clean cell has 289 atoms and is 10.9 × 10.9 Å in the plane. It repeats 16 Å of Si₀.₇₅Ge₀.₂₅, 6 Å of amorphous SiO₂, 10 Å of amorphous HfO₂ and 6 Å of amorphous SiO₂, with no vacuum. The cell is a periodic stack of 16 Å of Si₀.₇₅Ge₀.₂₅(001), at Si's r²SCAN lattice in the plane, and 10 Å of amorphous HfO₂, of about 9.5 g/cm³, with 6 Å of amorphous SiO₂ between them on each side. The alloy is ordered, and its outermost plane on each face is all Si. The channel's two faces have 24 Si–O and 4 Si–H bonds, and 2 Si–Si between their own atoms. The film has just enough oxygen to close every shell. The learned potentials NEP89 and PET-MAD melted the film and cooled it over about 160 ps, with restraints that kept the faces' chosen bonds, the layers and a small dipole, and kept it from crystallising. It was chosen from several such quenches for a clean gap and a weak field in the channel, in r²SCAN, as HfO₂/SiO₂ on Si(001), whose elements were then changed. r²SCAN made and undid 12 defects in it, to let it settle, and relaxed its atoms and its period. A real interface has many local structures, and this is only one model.", "method": "Plane-wave PAW DFT in our DFT code, with waves that fade out about a cutoff of 510 eV and end at 561, the one k-point (¼, ¼, ¼) and 0.01 eV of Gaussian smearing. The meta-GGA r²SCAN and the screened hybrid HSE06 each relaxed all the atoms, at a fixed lattice. The learned potential PET-MAD, which knows no charge, relaxed 10 starts of the bare defect and 50 with the passivant, and proposed their forms. Rough neutral single points, and then the relaxed states' orbitals, suggested which charges could be stable with the Fermi level between about -1.6 and 2.5 eV on HSE06's scale below. No charge past ±4 was tried, nor past ±2 in a cell that differs from the clean one only by an O atom or an added H. r²SCAN relaxed the likeliest forms, and any that were built by rule, with the charge +1, 0 or −1 when bare and 0 with the passivant. In each charge that the passivated one held, it also relaxed any new form among the lowest two that another learned potential found from those forms and 32 or more distortions. For the passivated defect that search had two rounds, whose starts and forms are counted together, repeats included. The second had more and other distortions, and handed up to twice as many forms to r²SCAN. HSE06 relaxed the lowest of them, and further starts. Each charge's lowest state was then solved again with a free spin and a search for lower electronic states. A charge counts only if it stays at the defect, and its periodic images are removed by this study's own solution of Komsa and Pasquarello's model for layered dielectrics. The single points are only of the charges that HSE06 holds. So small a cell can't show a shallow level. A layer's band edges are calculated apart, in the same functional on a k-mesh, and lined up by the potential at its inner atoms. They are the bulk material's, and lack a thin layer's confinement, though a monolayer's are those of the lone sheet. A crystal's have r²SCAN's shift from spin–orbit coupling, which nothing else has, and a glass's lie in the tails of its bands. No energy has vibrations or temperature.", "known_errors": "Against 10 measured activation energies of H₂'s reaction with dangling bonds and of the H's loss, with zero-point terms, HSE06 was 0.35 eV off on average (16% of their size). That missed our marks, but beat predicting no change between like cases. The others' mean misses were: HISS 0.36 eV (17%), r²SCAN 0.39 eV (18%). At the Si and Ge of a channel, its barriers counted from H₂ in the gas were on average 0.33 eV too low (21%), and its energies to free an H atom 0.48 eV too high (18%). Some of the measured barriers count from H₂ dissolved in the oxide, which could move that first error by 0.1 eV (6%) either way. Those are all in Si, SiGe, SiC or SiO₂, and no other material's, passivant's or step's energy was checked. r²SCAN's anharmonic X–H stretches were on average 2.6% from 12 measured ones, some of them on free surfaces. That failed our check, as it did no better between like cases than predicting no change. Against 10 measured levels of dangling bonds at Si and SiC under SiO₂, HSE06 was 0.58 eV off on average (28% of the gap). That failed our check, as it did no better between like cases than predicting no change. On Si its +1/0 levels were on average 0.31 eV too low (28%), and its 0/−1 levels 0.13 eV too high (12%). On SiC those of a C adatom over a second-layer C, which may not be the measured centre, were 2.01 eV too high (62%). Against 46 measured levels of main-group defects in bulk crystals, placed in the middle of such stacks' channels, HSE06 gave a value for 43, and was 0.13 eV off on average (7% of the gap). That missed our marks, but beat predicting no change between like cases. Against 24 measured levels of transition metals placed likewise, HSE06 was 0.18 eV off on average (13% of the gap). That passed our check. Against 9 measured levels in insulators, which are less surely assigned, HSE06 gave a value for 7, and was 0.54 eV off on average (8% of the insulator's calculated gap), mostly too low. That missed our marks, but beat predicting no change between like cases. Against 36 measured valence offsets at insulators, HSE06 was 0.73 eV off on average (36% of their size), mostly too low. That missed our marks, but beat predicting no change between like cases. HSE06's isotropic hyperfine couplings were a median of 22% from 9 measured ones. That missed our marks, but beat predicting no change between like cases. This stack's HSE06 barrier for holes from amorphous HfO₂ into amorphous SiO₂, as a mean over its interfaces, is 0.54 eV (53%) under the median of 2 laboratories' measurements. A 4×4 k-mesh moved r²SCAN's formation energies of seven defects by up to 0.03 eV (about 1%) in a stack on Si that is 12 Å wide, and a Si vacancy's by 0.18 eV (about 5%) in one of 11 Å. The search for forms had one round unless the method says two, and it can miss a lower one, above all in a glass. After one round, a harder search put some charge over 0.1 eV lower in r²SCAN in 18 of 70 random defects, by 0.55 eV on average (19% of those formation energies) and up to 1.3. After two, a third round did so in 8 of 50 others, by 0.47 eV on average (23% of those formation energies) and up to 1.0. A state with fewer than two unpaired electrons had our DFT code's light search for lower electronic states, and its standard one lowered none of 180 such states. In 139 defects, VASP's r²SCAN levels on the same structures differed by 0.02 eV on average (0.8% of the first layer's HSE06 gap). In 73 cases drawn at random, a wider search from another seed found a passivated form over 0.1 eV lower in r²SCAN for 21, by up to 3.44 eV (74% of its binding energy). In 69 cases, VASP's r²SCAN binding energy on the same structures differed by 0.03 eV on average (0.5%).", "notes": ["The stack was built round an H atom at this site, so a larger passivant may have less room than one that was there as the insulator grew.", "In each charge the search preferred forms in which the passivant stays as a cap on that atom. One with other bonds can be lower.", "Bare: At a level outside the gap of Si₀.₇₅Ge₀.₂₅, one of the two charges would in time give its carrier to those bands. It stays at the defect here, since this thin cell's gap is wider or its own atoms hold it.", "With the passivant: No other charge was run, as no form had an orbital at the defect that could take one in that range. This cell can't show a shallow level.", "With the passivant: The defect may have further levels in its own layer's wider gap, since a charge whose orbital lies in the bands of Si₀.₇₅Ge₀.₂₅ can't be kept on it here.", "With the passivant: In charge 0 it lies 0.8 Å into the amorphous SiO₂ from interface 4, the lower (001) face of Si₀.₇₅Ge₀.₂₅ under SiO₂."], "conventions": "Edges, levels and orbitals count from each functional's own valence edge of Si₀.₇₅Ge₀.₂₅, where that layer comes nearest to the bare defect. A built-in field makes that edge vary with depth, which moves any energy that changes the charge. A binding energy is what it takes to remove the passivant, and a reaction energy is negative where passivation gives energy off. A solid element has its r²SCAN structure, a dense k-mesh, and no spin unless it's Cr, Mn, Fe, Co or Ni. An energy at an edge or at mid-gap has the Fermi level there in Si₀.₇₅Ge₀.₂₅, and each defect in its lowest held charge. Atoms keep their numbers in the clean stack, added ones follow those, and z runs across the layers. Each near atom is at its periodic image nearest the defect, so a bond may cross the cell's edge. An IAO charge is an atom's charge in our DFT code's intrinsic atomic orbitals.", "band_edges_eV": {"HSE06": {"Si₀.₇₅Ge₀.₂₅": {"valence": 0.0, "conduction": 0.91}, "amorphous HfO₂": {"valence": -3.5, "conduction": 2.05}, "amorphous SiO₂": {"valence": -4.07, "conduction": 3.4}}, "HISS": {"Si₀.₇₅Ge₀.₂₅": {"valence": 0.0, "conduction": 1.17}, "amorphous HfO₂": {"valence": -3.94, "conduction": 2.42}, "amorphous SiO₂": {"valence": -4.61, "conduction": 3.93}}, "TASK": {"Si₀.₇₅Ge₀.₂₅": {"valence": 0.0, "conduction": 0.84}, "amorphous HfO₂": {"valence": -3.25, "conduction": 2.07}, "amorphous SiO₂": {"valence": -3.86, "conduction": 4.64}}, "r²SCAN": {"Si₀.₇₅Ge₀.₂₅": {"valence": 0.0, "conduction": 0.57}, "amorphous HfO₂": {"valence": -2.99, "conduction": 1.46}, "amorphous SiO₂": {"valence": -3.46, "conduction": 2.9}}, "G₀W₀ from HSE06, in the bulk crystal, on HSE06's scale, with no like correction to the defect's levels": {"known_error": "G₀W₀'s edges aren't shown to be better than the hybrids'. It has no vertex terms or vibrations, its gap of Si is 1.41 eV, or 26% over the 1.12 measured at room temperature, and a start from r²SCAN made seven crystals' gaps 6 to 15% narrower.", "Si₀.₇₅Ge₀.₂₅": {"valence": -0.55, "conduction": 0.63}}}, "binding_energy_eV": {"against a free SH radical": {"with both in charge 0": {"HSE06": 3.46, "HISS": 3.52, "r²SCAN": 3.6}, "at the valence edge": {"HSE06": 3.46, "HISS": 3.45, "r²SCAN": 3.6}, "at mid-gap": {"HSE06": 3.46, "HISS": 3.52, "r²SCAN": 3.6}, "at the conduction edge": {"HSE06": 3.24, "HISS": 3.38, "r²SCAN": 3.51}}}, "reaction_energy_at_mid-gap_eV": {"exchanging atoms with orthorhombic S₈ and H₂ molecules": {"HSE06": -2.11, "HISS": -2.28, "r²SCAN": -2.16}, "from H₂S, giving off 1/2 H₂": {"HSE06": -1.68, "HISS": -1.78, "r²SCAN": -1.87}}, "effect on the gap of Si₀.₇₅Ge₀.₂₅": {"bare, it has a deep level in the gap; with the passivant, it is neutral across the gap": ["HSE06", "HISS", "r²SCAN"]}, "lowest_held_charges_as_the_Fermi_level_rises_through_that_gap": {"bare": {"HSE06": ["0", "−1"], "HISS": ["+1", "0", "−1"], "TASK": ["0", "−1"], "r²SCAN": ["0", "−1"]}, "passivated": {"HSE06": ["0"], "HISS": ["0"], "r²SCAN": ["0"]}}, "charge_transition_levels_eV": {"bare": {"+1/0": {"HSE06": -0.04, "HISS": 0.07, "TASK": -0.43, "r²SCAN": -0.28}, "0/−1": {"HSE06": 0.7, "HISS": 1.04, "TASK": 0.47, "r²SCAN": 0.48}}, "passivated": "No deep level was found."}, "agreement_of_the_functionals": {"spread_of_the_binding_energy_at_mid-gap": "0.14 eV, or 4% of HSE06's binding energy", "all_give_the_reaction_with_the_elements_one_sign": true, "all_give_one_effect_on_the_gap": true}, "bare_at_mid-gap_in_HSE06": [{"charge": "0", "net_spin_moment_mu_B": 1, "atoms": [{"atom": "Si4", "bonds_angstrom": {"O110": 1.636, "Ge10": 2.368, "Ge15": 2.374}, "bond_angles_degrees": [101.9, 104.2, 111.8], "iao_charge": 0.57, "iao_charge_in_the_clean_stack": 0.73}], "largest_move_of_a_host_atom_angstrom": {"within 5 Å": 0.04, "beyond": 0.01}, "hirshfeld_spins": {"Si4": 0.58}, "hyperfine_couplings_MHz": [{"atom": "Si4", "isotope": "Si-29", "isotropic": -480.3, "principal_values": [-606.5, -418.7, -415.6]}, {"atom": "O110", "isotope": "O-17", "isotropic": -27.8, "principal_values": [-44.9, -19.6, -18.9]}, {"atom": "Si20", "isotope": "Si-29", "isotropic": -24.0, "principal_values": [-33.6, -19.6, -18.8]}, {"atom": "Si19", "isotope": "Si-29", "isotropic": -22.0, "principal_values": [-30.6, -18.3, -17.1]}], "localised_orbitals": [{"eV": -0.48, "spin": "up", "filling": 1.0, "share_on_the_near_atoms": 0.71, "largest_shares": {"Si4": 0.37, "Ge10": 0.09, "Ge15": 0.06}}, {"eV": 1.23, "spin": "down", "filling": 0.0, "share_on_the_near_atoms": 0.68, "largest_shares": {"Si4": 0.37, "Ge10": 0.07, "Ge15": 0.07}}], "included_correction_for_periodic_images_eV": 0.0}], "passivated_in_HSE06": [{"charge": "0", "net_spin_moment_mu_B": 0, "atoms": [{"atom": "S290", "bonds_angstrom": {"H291": 1.342, "Si4": 2.133}, "bond_angles_degrees": [95.3], "iao_charge": -0.3}, {"atom": "H291", "bonds_angstrom": {"S290": 1.342}, "iao_charge": 0.13}, {"atom": "Si4", "bonds_angstrom": {"O110": 1.62, "S290": 2.133, "Ge15": 2.368, "Ge10": 2.375}, "bond_angles_degrees": [99.8, 100.9, 107.6, 110.4, 111.9, 123.7], "iao_charge": 0.82, "iao_charge_in_the_clean_stack": 0.73}], "new_bonds_angstrom": {"Si4–S290": 2.13, "S290–H291": 1.34}, "largest_move_of_a_host_atom_angstrom": {"within 5 Å": 0.17, "beyond": 0.06}, "included_correction_for_periodic_images_eV": 0.0, "near_atoms_angstrom": {"S290": [-0.11, -0.07, -0.79], "H291": [1.02, 0.5, -0.36], "Si4": [-0.91, -0.42, 1.16], "O110": [-2.12, -1.44, 0.82], "Ge15": [0.63, -1.57, 2.54], "O115": [2.15, 2.37, -0.05], "Ge10": [-2.09, 1.21, 2.41], "O152": [0.24, 3.2, -1.6], "Si185": [1.84, 2.85, -1.56], "Si7": [2.26, -2.75, 1.31], "O199": [2.3, 1.67, -2.55], "O108": [3.35, -1.57, 1.06], "O155": [-2.59, -1.74, -2.26], "O117": [1.89, -3.38, -0.14], "O177": [3.26, -1.85, -1.84], "Si5": [2.57, 2.99, 1.41], "Si3": [-3.03, -2.72, 1.24], "Si8": [4.53, -0.45, 1.13], "O118": [4.82, -0.14, -0.46], "Si20": [-0.63, -2.93, 4.03], "Si19": [-3.42, -0.21, 3.86]}}], "hydrogen's_vibrations_in_r²SCAN": {"charge": "0", "stretches_with_only_that_bond's_atoms_moving_per_cm": [{"bond": "S290–H291", "length_angstrom": 1.345, "with_H": {"harmonic": 2658, "anharmonic_fundamental": 2555}, "with_D": {"harmonic": 1909, "anharmonic_fundamental": 1856}}]}, "higher_forms_with_the_passivant": {"charge 0": {"r²SCAN": [{"eV_higher": 0.11, "net_spin_moment_mu_B": 0, "new_bonds_angstrom": {"Si4–S290": 2.13, "S290–H291": 1.35}}]}}, "run_times": ["r²SCAN relaxation in our DFT code, 11 runs (288 to 290 atoms): 176 to 716 s each on 16 vCPUs (AMD EPYC, Intel Xeon, Intel Xeon 6975P-C).", "search of the defect's forms with the learned potential PET-MAD, 3 runs (288 to 290 atoms): 193 to 578 s each on 16 vCPUs (AMD EPYC).", "r²SCAN single point with a search for lower states in our DFT code, 5 runs (288 to 290 atoms): 193 to 419 s each on 32 vCPUs (AMD EPYC).", "r²SCAN rough single points on the proposed forms in our DFT code, 3 runs (288 to 290 atoms): 84 to 400 s each on 16 vCPUs (AMD EPYC, Intel Xeon).", "r²SCAN relaxation in our DFT code, 2 runs (288 atoms): 195 to 267 s each on 32 vCPUs (AMD EPYC).", "HSE06 relaxation in our DFT code (289 atoms): 642 s on 32 vCPUs (AMD EPYC).", "HSE06 single point with a search for lower states in our DFT code, 4 runs (288 to 289 atoms): 78 to 87 s each on one H200.", "HSE06 relaxation in our DFT code, 3 runs (288 atoms): 27 to 43 s each on one H200.", "HISS single point with a search for lower states in our DFT code, 3 runs (288 atoms): 98 to 116 s each on one H200.", "HISS single point with a search for lower states in our DFT code, 2 runs (289 to 290 atoms): 103 to 105 s each on one H100.", "TASK single point with a search for lower states in our DFT code, 4 runs (288 to 289 atoms): 211 to 557 s each on 32 vCPUs (AMD EPYC).", "relaxations with a learned potential, and not DFT, 2 runs (290 atoms): 6 to 14 s each on one shared H100.", "HSE06 relaxation in our DFT code (290 atoms): 28 s on one H100.", "HSE06 single point with a search for lower states in our DFT code (290 atoms): 80 s on one H100.", "r²SCAN displacements of hydrogen in our DFT code (290 atoms): 1,248 s on 16 vCPUs (AMD EPYC 9755)."]}